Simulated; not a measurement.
{"material": "amorphous Si₆₈B₁₇La₁₅ oxynitride with 60% N", "nominal_atomic_percent": {"B": 7.04, "La": 6.21, "N": 35.16, "O": 23.44, "Si": 28.15}, "how_its_cells_were_made": "The learned potential PET-MAD-S 1.6 cooled 6 melts of about 100 atoms (starting temperature 3800 to 4200 K) at 110 to 120 K/ps, with its pressure corrected to DFT's, to 45% of their starting temperature, and then to 300 K in a few ps. VASP, in r²SCAN+rVV10 without spin, then relaxed each glass's atoms and volume at 0 K. Springs kept the hot anions from pairing. So fast a quench leaves more disorder than a real glass has, and the composition may really crystallise or unmix.", "caution": "Some of these results are doubtful; see the notes after them.", "cell": "Number 4 of 6. One cell's values scatter about the glass's.", "atoms_in_the_cell": {"B": 7, "La": 7, "N": 36, "O": 25, "Si": 29}, "structure": {"method": "A learned potential's quench, last relaxed in r²SCAN+rVV10 by our DFT code.", "cubic_cell_side_angstrom": 10.922, "positions_angstrom": {"B": [[1.3, 8.58, 2.83], [5.93, 5.19, 5.75], [9.48, 7.35, 8.32], [5.76, 7.27, 4.7], [9.5, 10.23, 1.12], [2.46, 7.2, 2.24], [9.43, 9.75, 8.81]], "La": [[1.88, 9.88, 10.35], [3.26, 3.89, 0.91], [9.58, 5.6, 5.09], [6.27, 2.53, 3.64], [2.93, 10.6, 6.25], [4.3, 3.15, 8.24], [6.54, 8.98, 9.59]], "N": [[5.09, 7.78, 3.52], [10.0, 6.28, 7.79], [1.7, 7.32, 3.45], [3.54, 6.44, 1.62], [1.51, 1.15, 7.97], [1.0, 5.61, 5.63], [0.21, 1.71, 2.7], [6.8, 4.38, 0.37], [6.49, 10.21, 7.43], [0.81, 4.0, 8.01], [3.21, 1.21, 4.29], [7.06, 2.01, 7.65], [6.52, 4.24, 8.82], [4.46, 5.52, 10.19], [9.13, 5.98, 1.52], [6.86, 4.29, 6.0], [6.79, 9.92, 3.24], [5.11, 6.22, 5.48], [9.98, 4.52, 10.15], [0.87, 4.42, 1.46], [9.45, 1.07, 6.98], [8.92, 8.46, 8.78], [4.55, 1.68, 1.79], [8.3, 2.26, 9.83], [6.78, 6.7, 1.79], [2.68, 7.92, 6.02], [4.95, 7.98, 7.56], [8.43, 9.09, 1.04], [10.85, 10.35, 0.83], [9.34, 3.18, 1.32], [8.75, 0.45, 1.77], [9.09, 10.06, 4.88], [0.63, 10.58, 5.91], [0.66, 9.74, 3.33], [6.87, 8.06, 5.34], [5.42, 2.18, 10.19]], "O": [[1.92, 8.38, 1.56], [2.66, 7.73, 9.98], [10.46, 4.01, 3.86], [10.88, 7.97, 5.23], [6.96, 6.8, 9.78], [3.21, 5.49, 7.29], [8.54, 10.75, 9.18], [7.05, 0.89, 5.38], [8.83, 1.83, 4.06], [10.73, 10.13, 8.52], [2.53, 2.93, 9.79], [5.0, 9.78, 5.28], [4.06, 10.09, 2.8], [2.55, 3.31, 6.09], [9.04, 3.93, 7.57], [8.68, 7.84, 3.41], [3.97, 10.84, 10.44], [6.28, 10.79, 0.63], [4.55, 3.61, 4.41], [0.01, 2.05, 9.95], [4.93, 8.07, 0.51], [2.22, 0.4, 1.68], [2.23, 3.52, 3.4], [7.43, 4.39, 3.12], [4.68, 1.34, 6.74]], "Si": [[5.15, 7.19, 1.93], [8.72, 0.77, 5.37], [8.41, 1.28, 8.41], [3.87, 6.96, 6.72], [7.42, 3.71, 7.49], [10.77, 9.58, 4.86], [3.78, 6.95, 10.78], [10.23, 4.79, 0.94], [1.22, 2.52, 8.91], [7.55, 5.14, 1.7], [1.47, 7.15, 5.17], [8.34, 7.5, 1.8], [6.82, 3.08, 10.16], [9.66, 2.86, 10.57], [4.97, 0.92, 0.28], [10.23, 4.77, 8.47], [9.46, 1.87, 2.48], [3.49, 0.71, 2.71], [3.14, 2.87, 4.6], [0.69, 3.45, 2.87], [0.13, 0.37, 7.32], [1.81, 4.68, 6.72], [0.69, 0.16, 2.17], [5.2, 9.46, 3.69], [6.15, 5.47, 10.01], [6.2, 0.81, 6.82], [7.89, 9.01, 4.27], [7.4, 10.35, 1.71], [5.87, 8.94, 6.55]]}}, "density": {"method": "The volume that VASP's r²SCAN+rVV10 gave after the learned potential's quench.", "known_error": "It was 4% from the measured density (root mean square) in 45 oxide glasses and dense films.", "g_per_cm3": 3.53}, "thermal_conductivity": {"method": "Calculated by the harmonic theory of Allen and Feldman, in r²SCAN+rVV10 without spin, by our plane-wave PAW DFT code. That relaxed the cell's atoms again at its volume, to 0.003 eV/Å, and found its force constants by perturbation theory, at 500 eV and Γ. They were interpolated to 4×4×4 wavevectors, with the long-ranged forces of the Born charges. A mode's diffusivity sums its couplings to the others by the heat flux, and we gave that sum's delta function a Gaussian's standard deviation of 1.6 meV, which is four spacings of the lower half of the modes. The modes have Bose–Einstein statistics, and the structure is frozen at every temperature. Anharmonicity, the long free paths of sound waves, any electrons' heat and a film's interfaces are left out.", "known_error": "It usually reads low, and it failed its check on films. For about 55 bulk oxide glasses at room temperature, it gave a median 0.8 of the measured value, and 0.65 to 1.1 for eight in ten. About a quarter of those were measured as diffusivities, which we multiplied by our own heat capacities. For 19 oxide and nitride films the median was 0.8 too, but that range was 0.5 to 1.6, and it predicted the changes between one laboratory's films no better than assuming none. In–Zn and In–Ga–Zn oxides read 0.45 to 0.75, and no oxide of Hf or Zr could be checked. Other temperatures are nearly unchecked, and the cold values can be much lower still, as Si₃N₄'s was at 100 K.", "at_300_k_w_per_m_k": 0.817, "along_x_y_and_z_at_300_k_w_per_m_k": [0.828, 0.946, 0.676], "by_temperature_w_per_m_k": {"100 K": 0.337, "150 K": 0.509, "200 K": 0.641, "250 K": 0.741, "300 K": 0.817, "400 K": 0.921, "500 K": 0.985, "600 K": 1.03}}, "dielectric_response": {"method": "Perturbation theory in r²SCAN+rVV10 by our DFT code, on a shifted 2×2×2 mesh, with the ions' part from the harmonic modes at Γ. One soft mode can dominate that part in a cell.", "known_error": "These weren't themselves checked against measurements. In 356 oxide cells both constants were a median 2% above those of a method in VASP, whose static constant erred by about 25% against measured oxides. That one was 1.6 to 1.8 times too high for five of nine films with much La or Zr, and only 0.4 to 0.6 of the four highest measured constants, those of Nb₂O₅, SrTa₂O₆, LaLuO₃ and a bismuth borate.", "electronic_dielectric_constant": 3.62, "static_dielectric_constant": 9.64, "mean_born_charges_e": {"B": 1.97, "La": 4.08, "N": -2.35, "O": -2.07, "Si": 3.24}}, "notes_on_the_results": {"caution": ["In this cell, as last relaxed in r²SCAN+rVV10 by our DFT code, boron has only two neighbours within 2 Å at 2 of 7 sites. The learned potential's fast quench often leaves such atoms, which a real glass needn't have. In r²SCAN+rVV10, cells with them typically have a harmonic mode at 1,800 to 2,100 cm⁻¹, which cells without them lack."]}, "run_times": ["r²SCAN+rVV10 relaxation, perturbation theory with a field and Allen–Feldman sums in our DFT code (104 atoms): 448 s on 16 vCPUs (AMD EPYC)."]}